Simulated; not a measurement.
{"formula": "Y2CoAu", "space_group": "P4/mmm", "property": "altermagnetism and spin splitting", "method": {"name": "r²SCAN", "program": "dft", "known_error": "Its classing of a given order agreed with a second analysis for all 137 antiferromagnets in our tests, so it is as sure as the calculated order and structure."}, "notes": ["The values leave out spin–orbit coupling.", "The remaining notes are on the crystal's structure and ground state.", "r²SCAN puts the magnetic metals Cr, Fe and Co too low in energy beside many of their compounds, so one that has been made can seem unstable, most of all where that element is among its competing phases.", "r²SCAN can give a metal moments that are too large, or that the real one lacks, and can choose the wrong order."], "caution": "The crystal's structure or ground state is in some doubt; see the notes after the results.", "structure": {"cell": {"a": 3.474, "c": 7.074}, "sites": [["Y", "2g", 0, 0, 0.2353], ["Co", "1c", 0.5, 0.5, 0], ["Au", "1d", 0.5, 0.5, 0.5]], "relaxed_in": "r²SCAN", "starting_structure": "a calculated one from the Alexandria database"}, "values": {"is_altermagnet": false, "largest_spin_moment_within_a_sphere_μB": 1.57}, "ground_state": {"method": "r²SCAN", "program": "dft", "energy_above_hull_meV_per_atom": 35, "magnetic_order": "antiferromagnetic"}, "notes_on_the_results": {"notes": ["In the calculated order, spins are parallel out to 6.95 Å, and opposed in all of the Co–Co pairs at 7.07 Å and in none at 7.77 Å. The real crystal's pattern can be another.", "It isn't an altermagnet, since a translation takes one spin's atoms to the other's, which makes the two spins' bands the same at every k-point. None of the orders that were searched is one.", "The remaining notes are on the crystal's structure and ground state.", "Against the structure on which the magnetic orders were first compared, the lowest one's relaxation strains the crystal by up to 1.9%."]}}